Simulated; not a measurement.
{"formula": "Sc4C2AsS", "space_group": "P-6m2", "property": "relaxed structure and formation energy", "method": {"name": "r²SCAN", "program": "dft", "known_error": "On compounds other than oxides and halides in our tests, it missed measured formation enthalpies by 0.06 eV per atom and volumes by 1.6% on average. Its competing phases and elements may have used any of our builds. Put on one zero, their energies agreed within 0.13 meV per atom in nine of ten, but about one magnetic run in fifty ended in another state."}, "notes": ["A learned potential took the relaxation's first steps, and DFT finished it. No distortion of lower symmetry was looked for, except any that an order of spins or orbitals brings, so the crystal may be unstable against one.", "The hull is built from a list of measured and predicted phases of these elements, in the same method. Most of those were relaxed by a learned potential and then loosely by DFT, which in a few left the potential's cell as it was.", "In our tests the cohesive energies of 22 transition metals missed by 0.4 eV per atom on average, and a compound carries its elements' errors in proportion.", "The states at the Fermi level are averaged over about 0.1 eV.", "A label such as Sc1 counts that element's sites, in the structure's order.", "Our list of phases has no other structure of this formula, so none was compared."], "values": {"formation_energy_eV_per_atom": -1.262, "energy_above_hull_meV_per_atom": 64, "cohesive_energy_eV_per_atom": 5.91, "band_gap_eV": 0.0, "states_at_fermi_level_per_eV_per_atom": 0.12, "unenhanced_sommerfeld_coefficient_mJ_per_K2_per_mol_of_atoms": 0.28, "density_g_per_cm3": 4.08, "volume_Å3_per_atom": 15.83, "magnetic_order": "none", "dimensions_of_bonding": 3, "is_polar": false, "nearest_neighbours_Å": {"Sc–C": 2.32, "Sc–S": 2.65, "Sc–As": 2.84}, "neighbours": {"Sc1": "3 C at 2.33 Å, 3 S at 2.65 Å and 10 Sc (3 at 3.15, 6 at 3.42 and 1 at 3.53 Å) [ScC₃S₃ octahedron, angles 80 to 95°]", "Sc2": "3 C at 2.32 Å, 3 As at 2.84 Å and 9 Sc (3 at 3.15 and 6 at 3.42 Å) [ScC₃As₃ octahedron, angles 74 to 95°]", "C": "6 Sc (3 at 2.32 and 3 at 2.33 Å)", "As": "6 Sc at 2.84 Å", "S": "6 Sc at 2.65 Å"}, "lowest_mixture_of_other_formulas": [{"formula": "Sc2CS", "space_group": "R-3m", "share_of_atoms": 0.5, "formation_energy_eV_per_atom": -1.551, "structure_is_from": "Alexandria"}, {"formula": "ScAs", "space_group": "Fm-3m", "share_of_atoms": 0.208, "formation_energy_eV_per_atom": -1.593, "structure_is_from": "the Materials Project"}, {"formula": "Sc3C4", "space_group": "P4/mnc", "share_of_atoms": 0.146, "formation_energy_eV_per_atom": -0.554, "structure_is_from": "the Materials Project"}, {"formula": "Sc4C2As", "space_group": "Cmcm", "share_of_atoms": 0.146, "formation_energy_eV_per_atom": -0.945, "structure_is_from": "OQMD"}], "energy_above_that_mixture_meV_per_atom": 64}, "structure": {"cell": {"a": 3.419, "c": 12.506}, "sites": [["Sc", "2g", 0, 0, 0.3589], ["Sc", "2h", "1/3", "2/3", 0.163], ["C", "2i", "2/3", "1/3", 0.2604], ["As", "1a", 0, 0, 0], ["S", "1d", "1/3", "2/3", 0.5]], "relaxed_in": "r²SCAN", "before_relaxation": {"source": "a calculated one from the Open Quantum Materials Database", "space_group": "P-6m2", "cell": {"a": 3.415, "c": 12.585}, "sites": [["Sc", "2g", 0, 0, 0.3594], ["Sc", "2h", "1/3", "2/3", 0.1644], ["C", "2i", "2/3", "1/3", 0.2609], ["As", "1a", 0, 0, 0], ["S", "1d", "1/3", "2/3", 0.5]]}}, "notes_on_the_results": {"notes": ["Through its 3 C and 3 S, Sc1 shares a face with 1 Sc, edges with 9 Sc, and corners with 9 Sc (Sc–C/S–Sc 136 to 180°). Through its 3 C and 3 As, Sc2 shares a face with 1 Sc, edges with 9 Sc, and corners with 9 Sc (Sc–C/As–Sc 139 to 180°).", "The formation energy is relative to hcp Sc (ferromagnetic in r²SCAN, unlike the real metal; the moments lower that metal by about 40 meV per Sc atom), graphite, black As (not its usual form) and orthorhombic S₈.", "No lower state came from starting with parallel spins. The first, coarse run had moments, which died in the relaxation."]}, "run_times": {"relaxation_and_ground_state": ["The learned potential PET-MAD, first guess at the structure, which DFT may not use (8 atoms): 13 s on 4 vCPUs (AMD EPYC).", "r²SCAN single point, 5 runs (8 atoms): from 7 s (300 k-points, light settings) to 18 s (900 k-points) on 4 vCPUs (AMD EPYC), summing to 62 s.", "r²SCAN relaxation, 2 runs (8 atoms, 363 k-points, spin-polarised, 5 steps): 9 to 10 s each on 16 vCPUs (AMD EPYC).", "r²SCAN single point with band energies (8 atoms, 576 k-points, bands at 180 k-points): 20 s on 4 vCPUs (AMD EPYC).", "Together these used 11 vCPU-minutes."]}}